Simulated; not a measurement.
{"material": "amorphous SiO₂/largely crystalline HfO₂ with an oxide layer of 50% Al and 50% B", "family": "dipole layers between amorphous silica and largely crystalline hafnia", "design": {"dopant": "Al", "codopant": "B", "share": 50}, "added_cations_1e14_per_cm2": {"Al": 3.63, "B": 3.63}, "method": "Learned potentials made this structure. NEP89 quenched the two films, and PET-MAD relaxed them, and then, with every mass set to 25 u, melted the middle of the stack at 5000 K, held it at 3200 K for 4.5 ps, cooled it to 1400 K in 9 ps and then to 100 K, and relaxed it. r²SCAN at 500 eV (PAW, Γ point, dipole correction) then relaxed it for up to 12 steps, towards 0.12 eV/Å. Atoms tagged 0 stayed where the potentials put them, and those tagged 2 moved as one body. The undoped stacks' and crystalline oxides' values were calculated beforehand in the DFT code, with the same PAW files. A threshold shift is the vacuum step of a blank, which is the same stack with a layer of HfO₂, less this stack's.", "check_against_measurements": "This method missed its check: for six elements, differences between mean shifts were 0.32 V off, where 0.25 was allowed and predicting no change gives 0.44. That supports a large change's direction, and not its size. The other quantities are unchecked. Measured with Al alone, in other stacks: +40 mV for each 10¹⁴/cm² (Suarez-Segovia et al., IEEE Electron Device Letters), and +0.12 V for 0.56 nm of its oxide (Zheng et al., IEEE Transactions on Electron Devices, 2022). No measured shift was compared for B.", "limits": "There is no silicon channel, gate metal or fixed charge, and the layer was put at the interface by hand. The potentials have no explicit long-range electrostatics. PET-MAD's energies favour large dipoles more than r²SCAN's do, so it probably exaggerates differences between layers. The slab's free faces can set its gap. The melt's height is fixed by an assumed volume for each oxide, which the added thickness mostly repeats.", "note": "This is one small glass. Its step scatters from glass to glass by 0.6 to 1.2 V, depending on the layer, so only the mean of many is a prediction. A state's shares are as the DFT code divides it among the atoms, and another division would give other shares.", "zero_of_the_shifts": "The blank only adds HfO₂ to HfO₂, which should shift nothing, yet its vacuum step lies 0.26 ± 0.05 V from that of the stack with no layer, for an unknown cause. So the zero of these shifts is unsure by about that much, and those from the blank were mostly more negative than the measured ones.", "threshold_shift_of_all_cells_V": {"mean": 0.003, "standard_error": 0.094, "cells": 128, "mean_from_the_stack_with_no_layer": 0.268}, "r2SCAN": {"vacuum_step_hafnia_less_silica_eV": -1.224, "slab_gap_eV": 4.386, "highest_filled_state_shares": {"O": 0.95, "Si": 0.0, "Hf": 0.03, "B": 0.0, "Al": 0.02}, "lowest_empty_state_shares": {"O": 0.39, "Si": 0.0, "Hf": 0.61, "B": 0.0, "Al": 0.0}, "threshold_shift_V": -0.361, "largest_force_left_eV_per_angstrom": 0.117, "dopants": {"Al": {"effective_coordination_number": 4.16, "oxygen_bond_angstrom": 1.798, "share_of_its_oxygens_on_Si": 0.0, "share_of_its_oxygens_on_Hf": 0.94}, "B": {"effective_coordination_number": 3.22, "oxygen_bond_angstrom": 1.397, "share_of_its_oxygens_on_Si": 0.2, "share_of_its_oxygens_on_Hf": 0.5}}, "Si_O_Si_bridges": 44, "oxygens_on_one_Si": 8, "O_O_bonds": 0}, "structure_from_the_learned_potentials": {"cell_angstrom": [10.5, 10.5, 29.0], "elements": "O O Si O O O O Si O O O Si O O O Si O Si Si O O O O O O O Si O Si Si O O O Si O O Si O Si O Si O O O O Si O O Si O Si O O O O Si O O Si O O Si Si O O Si Si O Si Si O O O Hf O Hf O Hf Hf Hf Hf Hf O O O O O Hf O O O O O O O Hf O Hf O Hf O Hf O O Hf O Hf O Hf O O O Hf O O O O Hf O O O O O Hf O Hf Hf O O O Hf O Hf O O O O Hf O Hf O O O O O B O B O O O O O O B O Al O O O B Al Al Al", "tags": "01110110011110011111010011011001010100000110011000001100011110110000110111122212122222121112121122212221112212111122212212121121121111112222212111111111111111111111", "positions_angstrom": [[8.967, 6.445, 8.427], [0.815, 10.235, 13.502], [1.863, 3.376, 12.036], [5.041, 6.952, 9.766], [9.405, 0.626, 8.313], [8.289, 4.351, 12.779], [9.366, 5.072, 10.596], [9.169, 3.607, 6.558], [5.308, 5.463, 5.599], [5.431, 3.897, 13.491], [9.261, 8.774, 12.75], [8.372, 7.981, 13.883], [5.166, 8.412, 11.733], [7.286, 8.563, 8.191], [1.901, 3.538, 7.84], [2.292, 0.489, 13.429], [8.116, 0.178, 10.514], [2.039, 4.353, 9.211], [9.503, 10.332, 9.749], [3.197, 9.553, 10.138], [4.008, 9.13, 7.68], [3.596, 4.797, 9.438], [6.119, 5.39, 8.032], [0.86, 5.498, 9.1], [5.095, 0.489, 11.535], [8.02, 9.001, 15.12], [3.455, 10.267, 8.675], [9.156, 2.581, 10.966], [4.17, 9.655, 11.478], [6.698, 5.622, 6.48], [3.082, 10.198, 5.518], [0.035, 0.015, 11.022], [2.336, 0.606, 7.851], [9.991, 10.201, 12.553], [7.866, 4.524, 6.133], [2.216, 1.907, 12.643], [9.377, 0.523, 6.686], [7.292, 7.122, 6.124], [1.704, 3.716, 6.237], [3.676, 7.601, 5.384], [1.979, 0.696, 6.257], [3.208, 9.857, 12.753], [7.074, 7.262, 13.148], [3.804, 6.419, 7.564], [4.608, 0.813, 9.198], [4.629, 4.226, 12.15], [6.66, 2.186, 9.938], [8.884, 2.026, 6.234], [8.414, 7.812, 9.101], [9.402, 3.874, 8.143], [4.685, 5.792, 8.755], [0.396, 0.261, 6.109], [1.74, 3.316, 10.416], [3.031, 4.467, 12.43], [2.661, 4.949, 5.675], [9.754, 5.168, 9.048], [0.123, 4.007, 5.876], [0.402, 3.885, 12.523], [7.804, 1.709, 10.962], [5.595, 5.645, 11.814], [7.495, 7.42, 10.456], [7.172, 8.71, 6.557], [9.46, 3.973, 11.772], [4.589, 3.025, 11.06], [8.358, 9.813, 6.188], [4.127, 9.036, 6.063], [3.829, 6.07, 5.981], [2.122, 2.226, 5.681], [5.986, 7.176, 11.07], [5.198, 1.662, 10.427], [5.762, 9.239, 5.891], [9.661, 8.761, 9.396], [5.348, 4.968, 17.761], [6.856, 5.286, 13.643], [1.883, 10.069, 17.621], [3.913, 9.441, 22.081], [0.411, 5.56, 23.561], [2.16, 1.605, 23.184], [9.092, 5.55, 16.097], [7.408, 4.197, 22.091], [5.542, 6.073, 19.53], [2.161, 6.857, 23.189], [9.151, 5.607, 21.609], [7.413, 8.005, 23.616], [9.149, 0.357, 21.598], [0.411, 8.003, 23.612], [4.06, 4.406, 19.957], [0.41, 4.194, 22.086], [7.379, 9.624, 19.945], [9.042, 9.735, 17.829], [0.212, 1.689, 19.101], [5.664, 8.327, 21.8], [0.295, 6.935, 19.492], [2.16, 5.606, 21.606], [8.884, 4.333, 17.99], [7.963, 0.21, 16.238], [7.408, 2.752, 23.613], [7.41, 9.443, 22.081], [9.157, 3.081, 21.797], [7.535, 8.361, 18.277], [9.16, 8.327, 21.797], [0.409, 9.442, 22.082], [7.405, 0.31, 23.555], [7.387, 6.995, 19.801], [5.878, 0.518, 19.39], [0.404, 9.779, 20.033], [9.156, 1.606, 23.183], [5.659, 3.08, 21.8], [2.051, 0.32, 19.393], [5.662, 5.609, 21.607], [10.033, 0.887, 15.9], [3.994, 10.254, 19.771], [9.088, 5.779, 19.43], [7.627, 1.671, 19.79], [3.912, 0.307, 23.554], [2.162, 3.078, 21.794], [0.411, 2.75, 23.606], [9.24, 0.423, 19.463], [5.658, 0.358, 21.596], [3.911, 8.002, 23.611], [5.644, 2.347, 18.416], [2.161, 8.327, 21.797], [7.272, 4.412, 19.899], [5.662, 6.856, 23.194], [5.877, 7.4, 17.672], [1.052, 10.084, 15.895], [5.658, 1.603, 23.184], [7.287, 1.299, 14.73], [0.465, 4.379, 19.948], [0.402, 0.31, 23.554], [4.049, 3.513, 18.232], [8.326, 1.98, 17.37], [2.012, 6.118, 19.648], [9.265, 3.805, 15.292], [2.54, 0.597, 15.013], [6.475, 10.184, 17.59], [7.407, 5.56, 23.571], [9.159, 6.858, 23.193], [3.907, 2.75, 23.613], [3.911, 4.194, 22.088], [2.158, 0.355, 21.601], [0.816, 3.361, 16.951], [3.91, 5.56, 23.563], [2.199, 4.801, 18.073], [4.586, 5.955, 15.179], [7.787, 1.317, 13.494], [3.789, 7.025, 19.595], [1.611, 4.588, 16.697], [9.171, 6.686, 14.455], [0.763, 5.76, 16.318], [2.804, 4.478, 15.87], [9.064, 0.842, 13.208], [2.398, 6.628, 14.865], [2.608, 2.255, 18.845], [3.278, 5.648, 15.252], [8.788, 6.901, 17.667], [1.039, 3.194, 18.755], [7.085, 5.554, 15.65], [0.765, 8.109, 15.715], [7.11, 1.81, 12.423], [1.286, 6.893, 15.598], [9.732, 2.596, 16.399], [5.685, 6.13, 16.495], [7.564, 3.078, 18.658]]}, "structure_after_r2SCAN": {"cell_angstrom": [10.5, 10.5, 29.0], "elements": "O O Si O O O O Si O O O Si O O O Si O Si Si O O O O O O O Si O Si Si O O O Si O O Si O Si O Si O O O O Si O O Si O Si O O O O Si O O Si O O Si Si O O Si Si O Si Si O O O Hf O Hf O Hf Hf Hf Hf Hf O O O O O Hf O O O O O O O Hf O Hf O Hf O Hf O O Hf O Hf O Hf O O O Hf O O O O Hf O O O O O Hf O Hf Hf O O O Hf O Hf O O O O Hf O Hf O O O O O B O B O O O O O O B O Al O O O B Al Al Al", "tags": "01110110011110011111010011011001010100000110011000001100011110110000110111122212122222121112121122212221112212111122212212121121121111112222212111111111111111111111", "positions_angstrom": [[8.967, 6.445, 8.427], [0.936, 10.243, 13.529], [1.923, 3.376, 12.035], [5.004, 6.982, 9.738], [9.405, 0.626, 8.313], [8.383, 4.408, 12.91], [9.363, 5.051, 10.601], [9.169, 3.607, 6.558], [5.308, 5.463, 5.599], [5.482, 3.925, 13.491], [9.404, 8.77, 12.775], [8.739, 7.974, 14.054], [5.254, 8.406, 11.738], [7.286, 8.563, 8.191], [1.901, 3.538, 7.84], [2.397, 0.481, 13.427], [8.155, 0.169, 10.564], [2.041, 4.349, 9.214], [9.525, 10.343, 9.766], [3.246, 9.527, 10.134], [4.008, 9.13, 7.68], [3.6, 4.801, 9.431], [6.119, 5.39, 8.032], [0.86, 5.498, 9.1], [5.129, 0.49, 11.53], [8.518, 9.013, 15.315], [3.455, 10.267, 8.675], [9.151, 2.591, 11.062], [4.23, 9.639, 11.468], [6.698, 5.622, 6.48], [3.082, 10.198, 5.518], [0.093, 0.02, 11.014], [2.336, 0.606, 7.851], [10.122, 10.198, 12.576], [7.866, 4.524, 6.133], [2.295, 1.91, 12.652], [9.377, 0.523, 6.686], [7.292, 7.122, 6.124], [1.704, 3.716, 6.237], [3.676, 7.601, 5.384], [1.979, 0.696, 6.257], [3.263, 9.823, 12.729], [7.363, 7.248, 13.536], [3.804, 6.419, 7.564], [4.608, 0.813, 9.198], [4.695, 4.249, 12.15], [6.709, 2.154, 10.013], [8.884, 2.026, 6.234], [8.414, 7.812, 9.101], [9.402, 3.874, 8.143], [4.685, 5.792, 8.755], [0.396, 0.261, 6.109], [1.786, 3.296, 10.413], [3.091, 4.478, 12.413], [2.661, 4.949, 5.675], [9.754, 5.168, 9.048], [0.123, 4.007, 5.876], [0.465, 3.902, 12.501], [7.828, 1.681, 11.07], [5.67, 5.697, 11.832], [7.497, 7.401, 10.456], [7.172, 8.71, 6.557], [9.487, 3.997, 11.827], [4.651, 3.05, 11.051], [8.358, 9.813, 6.188], [4.127, 9.036, 6.063], [3.829, 6.07, 5.981], [2.122, 2.226, 5.681], [5.974, 7.16, 11.0], [5.22, 1.662, 10.424], [5.762, 9.239, 5.891], [9.65, 8.768, 9.407], [5.991, 4.922, 17.937], [6.92, 5.309, 13.806], [2.482, 10.189, 17.711], [4.58, 9.407, 22.244], [1.079, 5.526, 23.724], [2.827, 1.57, 23.347], [9.69, 5.58, 16.097], [8.076, 4.163, 22.254], [6.214, 6.043, 19.706], [2.829, 6.822, 23.352], [9.818, 5.573, 21.772], [8.081, 7.971, 23.779], [9.816, 0.322, 21.761], [1.078, 7.968, 23.774], [4.696, 4.387, 20.127], [1.078, 4.16, 22.249], [8.056, 9.574, 20.096], [9.655, 9.754, 17.927], [0.785, 1.655, 19.199], [6.331, 8.292, 21.963], [0.968, 6.875, 19.627], [2.827, 5.572, 21.768], [9.571, 4.265, 18.126], [8.441, 0.28, 16.346], [8.076, 2.718, 23.776], [8.078, 9.409, 22.244], [9.825, 3.046, 21.96], [8.193, 8.323, 18.381], [9.827, 8.292, 21.96], [1.077, 9.408, 22.245], [8.073, 0.276, 23.718], [8.068, 6.962, 19.928], [6.539, 0.477, 19.554], [1.091, 9.738, 20.182], [9.824, 1.572, 23.346], [6.326, 3.046, 21.962], [2.72, 0.3, 19.533], [6.33, 5.575, 21.77], [10.491, 0.95, 16.035], [4.639, 10.214, 19.927], [9.76, 5.733, 19.543], [8.326, 1.625, 19.876], [4.58, 0.273, 23.717], [2.83, 3.043, 21.957], [1.078, 2.716, 23.769], [9.905, 0.322, 19.642], [6.325, 0.323, 21.758], [4.579, 7.967, 23.774], [6.233, 2.3, 18.662], [2.828, 8.293, 21.96], [7.928, 4.374, 20.046], [6.33, 6.822, 23.357], [6.533, 7.36, 17.802], [1.466, 10.088, 16.089], [6.326, 1.569, 23.347], [7.529, 1.245, 14.863], [1.139, 4.328, 20.11], [1.07, 0.275, 23.717], [4.676, 3.478, 18.417], [8.726, 2.089, 17.351], [2.684, 6.052, 19.799], [9.973, 3.84, 15.36], [2.783, 0.562, 14.986], [7.071, 10.145, 17.77], [8.075, 5.526, 23.734], [9.827, 6.823, 23.356], [4.575, 2.715, 23.776], [4.578, 4.159, 22.251], [2.825, 0.32, 21.764], [1.435, 3.336, 17.094], [4.578, 5.525, 23.726], [2.846, 4.775, 18.201], [5.242, 5.87, 15.339], [7.931, 1.271, 13.588], [4.459, 6.982, 19.765], [2.215, 4.562, 16.838], [9.742, 6.796, 14.554], [1.374, 5.741, 16.478], [3.403, 4.456, 15.99], [9.2, 0.836, 13.234], [3.103, 6.712, 15.193], [3.219, 2.248, 19.058], [3.9, 5.631, 15.458], [9.422, 6.837, 17.773], [1.643, 3.147, 18.887], [7.67, 5.436, 15.738], [1.338, 8.097, 15.929], [7.17, 1.734, 12.552], [1.915, 6.902, 15.844], [10.264, 2.67, 16.566], [6.352, 6.067, 16.673], [8.196, 3.058, 18.797]]}, "run_times": ["melt and quench of 2 cells with the learned potential PET-MAD, 64 runs (164 atoms): 2,103 to 6,297 s each on 4 vCPUs (AMD EPYC, Intel Xeon).", "r²SCAN relaxation, 128 runs (164 atoms): 118 to 925 s each on 16 vCPUs (AMD EPYC, Intel Xeon).", "HSE06 single point, 4 runs (164 atoms): 369 to 558 s each on 16 vCPUs (AMD EPYC)."]}